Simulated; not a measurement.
{"title": "On δ-ZnCl₂(100), one Zn atom takes 2 PEt₃", "sort": "ligand addition", "process": "A model of a step in thermal atomic layer etching. Materials and reagents are varied systematically, so this pair needn't be a known or workable etch.", "surface": "δ-ZnCl₂(100). The reacting atom is one of the top Zn atoms, chosen for its low coordination. It starts with 4 Cl as neighbours, of which no Cl is terminal.", "notation": "Each energy is that of its equation's right side less the left, so it's negative where energy is released. What isn't in square brackets is a gas. PEt₃ is triethylphosphine.", "series": [{"series": "On chlorides, heavier halides and chlorinated surfaces, a metal atom takes 2 PEt₃", "what_changes": "the surface", "here": "δ-ZnCl₂(100)"}, {"series": "On δ-ZnCl₂(100), one Zn atom takes 2 of a neutral base", "what_changes": "the ligand", "here": "PEt₃"}, {"series": "On δ-ZnCl₂(100), one Zn atom takes one PEt₃ after another", "what_changes": "their number", "here": 2}], "method": {"slab": "The slab was cut from the crystal, at r²SCAN+rVV10's lattice, as a stoichiometric and nonpolar one whose ending the learned potential PET-MAD chose. Both its sides were relaxed in r²SCAN+rVV10 before its lowest atoms were held. For this record DFT relaxed all but the 25 held atoms of the slab's 72 (Zn₂₄Cl₄₈), in a periodic cell of 14.26 by 14.26 Å at 64° (1.82 nm²) that is 30 Å high.", "dft": "Plane-wave PAW DFT in our DFT code, with a cutoff of 570 eV (around which the plane waves fade out), the Γ point alone, Gaussian smearing of 0.02 eV and a dipole correction. Each gas is one molecule in a box, at the same cutoff. Structures were converged on r²SCAN+rVV10's own forces, to 0.03 eV/Å unless a doubt says otherwise, by our optimiser, in which a learned potential only chooses the next point. Each energy is then a single point with a search for lower electronic states, magnetic ones included. The values in HSE06-D3(BJ), rev-vdW-DF2, RPBE and ωB97M-V are such single points on r²SCAN+rVV10's structures, and not those methods' own minima or saddles. RPBE has no dispersion term, so can put a state that dispersion binds, as it does a large adsorbed molecule, far too high.", "search": "Each changed surface was searched with the potential PET-MAD-S 1.6, learned from r²SCAN without spin, with D3(BJ) added, in 144 to 960 relaxations from random starts, short hot dynamics, ligands placed anew and hops of anions. Only forms in which every ligand is whole and bonded to the reacting atom, and no other metal atom has moved by over 1.6 Å, were counted. Those counts include a deeper search, from new starts and with more moves of anions, for the surface with 2 PEt₃ on its Zn atom and the surface without its Zn atom and 2 Cl. The vacancy was also searched without the limit on moves. Molecules' shapes and spins were searched with the learned potential OrbMol-v2. DFT relaxed the lowest one or few of each, and its own lowest is given. A lower form may exist.", "crystal": "The bulk crystal is ZnCl₂ in the space group Pna2_1, relaxed in r²SCAN+rVV10, with a 4×3×4 mesh of k-points."}, "known_errors": ["This sort of step hasn't been checked against measurements on surfaces.", "A search with twice the effort and another seed led DFT to a form of one of the changed surfaces over 0.1 eV lower in 11 of 46 repeated cases (by up to 1.33 eV). Those repeats were made without any deeper search. On halides, slabs with 1.5 to 2.1 times the atoms changed 12 cases' energies by 0.076 eV on average (2.1% of their mean size), and by at most 0.22. VASP, on the same structures and where it found the same total moments, changed 26 cases' energies by 0.035 eV on average (1.3% of their mean size), and by at most 0.18. A finer k-mesh changed 24 cases' energies by 0.007 eV on average (0.2% of their mean size), and by at most 0.08.", "With two or more ligands on the atom, one search alone can miss a far lower form. ", "Molecules and crystals passed our check of the changes between like cases, against measured or tabulated enthalpies, which include the vibrations that these energies lack. r²SCAN+rVV10's mean errors, with their shares of the enthalpies' mean size, were 0.17 eV (5%) for 19 sublimations of halides, 0.10 eV (9%) for 13 gaseous dimers and adducts, 0.31 eV (33%) for 9 gas reactions that each exchange two to four F for Cl (half of it from InF₃ alone) and 0.33 eV (35%) for 4 reactions that form gaseous acetylacetonates. In the first two groups its values mostly lie above the enthalpies. On r²SCAN+rVV10's structures the four shares were 4, 8, 50 and 52% in HSE06-D3(BJ); 11, 10, 39 and 46% in rev-vdW-DF2; 43, 42, 41 and 53% in RPBE; 4, 5, 35 and 24% in ωB97M-V.", "Energies are electronic ones, extrapolated to no smearing, with no zero-point, thermal or entropy terms and no spin–orbit coupling. They hold for this slab and coverage, and the slab's size wasn't varied for this case.", "These are differences between minima. No barrier was calculated, nor any decomposition of the ligands, and each gas is the one written molecule, though some would condense or form larger ones."], "values": [{"quantity": "energy to take up the last ligand", "definition": "[the surface with 1 PEt₃ on its Zn atom] + PEt₃ → [the surface with 2 PEt₃ on its Zn atom]", "eV": {"r²SCAN+rVV10": -0.82, "HSE06-D3(BJ)": -0.92, "rev-vdW-DF2": -0.75, "RPBE": 0.64, "ωB97M-V": -0.91}, "agreement": "The 4 methods with dispersion agree on the sign, and span 0.17 eV, or 21% of r²SCAN+rVV10's value. RPBE, without dispersion, has the opposite sign to r²SCAN+rVV10."}, {"quantity": "energy for the atom to leave with its ligands", "definition": "[the surface with 2 PEt₃ on its Zn atom] → [the surface without its Zn atom and 2 Cl] + ZnCl₂(PEt₃)₂", "eV": {"r²SCAN+rVV10": 2.2, "HSE06-D3(BJ)": 2.44, "rev-vdW-DF2": 2.03, "RPBE": -0.56, "ωB97M-V": 2.44}, "agreement": "The 4 methods with dispersion agree on the sign, and span 0.41 eV, or 19% of r²SCAN+rVV10's value. RPBE, without dispersion, has the opposite sign to r²SCAN+rVV10."}, {"quantity": "energy for the atom to leave as its plain halide", "definition": "[the starting surface] → [the surface without its Zn atom and 2 Cl] + ZnCl₂", "eV": {"r²SCAN+rVV10": 2.59, "HSE06-D3(BJ)": 2.62, "rev-vdW-DF2": 2.22, "RPBE": 1.17, "ωB97M-V": 2.52}, "agreement": "The 4 methods with dispersion agree on the sign, and span 0.40 eV, or 15% of r²SCAN+rVV10's value. RPBE, without dispersion, has the same sign as r²SCAN+rVV10."}, {"quantity": "energy of the whole removal from this site", "definition": "[the starting surface] + 2 PEt₃ → [the surface without its Zn atom and 2 Cl] + ZnCl₂(PEt₃)₂", "eV": {"r²SCAN+rVV10": 0.1, "HSE06-D3(BJ)": 0.18, "rev-vdW-DF2": 0.1, "RPBE": -0.04, "ωB97M-V": 0.24}, "agreement": "The 4 methods with dispersion agree on the sign, and span 0.14 eV. RPBE, without dispersion, has the opposite sign to r²SCAN+rVV10."}, {"quantity": "energy of the vacancy's healing", "definition": "[the surface without its Zn atom and 2 Cl] → [the surface without its Zn atom and 2 Cl, with its other metal atoms free to change sites]", "eV": {"r²SCAN+rVV10": -0.78, "HSE06-D3(BJ)": -0.8, "rev-vdW-DF2": -0.72, "RPBE": -0.49, "ωB97M-V": -0.75}, "agreement": "The 4 methods with dispersion agree on the sign, and span 0.08 eV, or 10% of r²SCAN+rVV10's value. RPBE, without dispersion, has the same sign as r²SCAN+rVV10."}, {"quantity": "energy of the whole removal from the bulk crystal", "definition": "[one Zn atom's share of the bulk crystal] + 2 PEt₃ → ZnCl₂(PEt₃)₂", "eV": {"r²SCAN+rVV10": -0.87, "HSE06-D3(BJ)": -0.83, "rev-vdW-DF2": -0.81, "RPBE": -0.77, "ωB97M-V": -0.71}, "agreement": "The 4 methods with dispersion agree on the sign, and span 0.16 eV, or 18% of r²SCAN+rVV10's value. RPBE, without dispersion, has the same sign as r²SCAN+rVV10."}], "notes": ["The energies of leaving and removal are to the vacancy at the atom's own site. Adding the energy of healing gives them once its neighbours have moved."], "states": {"about": "All of these are r²SCAN+rVV10's, unless a key names another method. An atom's number is its place in the cell, and a bonded neighbour is any atom within about 1.3 times the sum of the covalent radii. A slab's gap and edges are those of the whole thin slab at its k-points, surface states and underside included, so they aren't the material's own. Where a molecule has no bound empty level, its LUMO is a state of its box. The dipole is the whole cell's, and is positive where its positive end is on top. Numbers differ from state to state. Positions are those of the reacting atom, its ligands and their bonded neighbours, or of the atoms around a vacancy, with the vacuum along +z.", "each": [{"state": "the starting surface", "formula": "Zn₂₄Cl₄₈", "bonded_neighbours_Å": {"Zn21": "Cl45 2.27, Cl48 2.27, Cl63 2.29, Cl62 2.31"}, "bonds_that_tie_it_to_the_surface_Å": {"Zn21": [2.27, 2.27, 2.29, 2.31]}, "bader_charges_e": {"Zn21": 1.19}, "gap_eV": {"r²SCAN+rVV10": 3.82, "HSE06-D3(BJ)": 4.74}, "band_edges_from_the_vacuum_eV": {"r²SCAN+rVV10": {"highest_filled": -7.2, "lowest_empty": -3.38}, "HSE06-D3(BJ)": {"highest_filled": -7.83, "lowest_empty": -3.09}}, "dipole_e_Å": 0.49, "positions_Å": "Zn21 11.65 11.70 14.50; Cl45 13.78 12.43 14.23; Cl48 10.77 11.55 12.42; Cl62 10.35 13.33 15.52; Cl63 11.75 9.76 15.71"}, {"state": "the surface with 1 PEt₃ on its Zn atom", "formula": "Zn₂₄PC₆H₁₅Cl₄₈", "other_starts_relaxed_by_dft_lie_higher_by_eV": [0.07, 0.15], "bonded_neighbours_Å": {"Zn21": "P73 2.39, Cl45 2.40, Cl48 2.42, Cl63 2.47, Cl62 2.50"}, "bonds_that_tie_it_to_the_surface_Å": {"Zn21": [2.4, 2.42, 2.47, 2.5]}, "ligands'_bonds_to_metal_atoms_Å": ["PEt₃: P73–Zn21 2.39"], "rise_from_its_starting_place_Å": 0.66, "bader_charges_e": {"Zn21": 1.09, "P73": 1.67, "sum over the ligands": 0.31}, "gap_eV": {"r²SCAN+rVV10": 3.8, "HSE06-D3(BJ)": 4.62}, "dipole_e_Å": 1.4}, {"state": "the surface with 2 PEt₃ on its Zn atom", "formula": "Zn₂₄P₂C₁₂H₃₀Cl₄₈", "other_starts_relaxed_by_dft_lie_higher_by_eV": [0.06, 0.12, 0.16], "bonded_neighbours_Å": {"Zn21": "Cl48 2.39, Cl62 2.61, Cl63 2.66, P95 2.40, P73 2.42"}, "bonds_that_tie_it_to_the_surface_Å": {"Zn21": [2.39, 2.61, 2.66]}, "ligands'_bonds_to_metal_atoms_Å": ["PEt₃: P73–Zn21 2.42", "PEt₃: P95–Zn21 2.40"], "rise_from_its_starting_place_Å": 1.62, "bader_charges_e": {"Zn21": 0.94, "P73": 1.61, "P95": 1.62, "sum over the ligands": 0.58}, "gap_eV": {"r²SCAN+rVV10": 3.8, "HSE06-D3(BJ)": 4.73}, "band_edges_from_the_vacuum_eV": {"r²SCAN+rVV10": {"highest_filled": -5.76, "lowest_empty": -1.96}, "HSE06-D3(BJ)": {"highest_filled": -6.39, "lowest_empty": -1.66}}, "dipole_e_Å": 1.94, "positions_Å": "Zn21 10.83 11.63 16.13; Cl48 10.80 11.78 13.74; Cl62 10.18 14.15 16.03; Cl63 11.18 8.99 16.02; P73 8.87 11.25 17.49; C74 9.13 11.80 19.22; C75 9.44 13.28 19.38; C76 7.43 12.24 16.93; C77 6.23 12.30 17.88; C78 8.20 9.55 17.66; C79 8.87 8.64 18.68; H80 9.94 11.19 19.63; H81 8.23 11.53 19.78; H82 8.63 13.90 18.99; H83 9.58 13.53 20.43; H84 10.34 13.57 18.84; H85 7.80 13.24 16.72; H86 7.13 11.81 15.97; H87 5.84 11.32 18.12; H88 5.43 12.87 17.40; H89 6.48 12.81 18.81; H90 7.13 9.66 17.90; H91 8.26 9.10 16.67; H92 9.91 8.46 18.42; H93 8.83 9.05 19.69; H94 8.36 7.68 18.69; P95 12.95 11.81 17.23; C96 12.81 11.50 19.04; C97 12.48 10.06 19.42; C98 13.84 13.41 17.18; C99 13.20 14.52 18.00; C100 14.12 10.50 16.69; C101 15.51 10.54 17.30; H102 13.75 11.82 19.49; H103 12.05 12.19 19.42; H104 12.27 9.98 20.49; H105 13.31 9.39 19.19; H106 11.61 9.69 18.87; H107 13.92 13.69 16.13; H108 14.86 13.21 17.53; H109 12.19 14.74 17.67; H110 13.79 15.44 17.88; H111 13.18 14.29 19.07; H112 14.17 10.54 15.60; H113 13.61 9.56 16.93; H114 16.07 9.66 16.97; H115 15.49 10.51 18.40; H116 16.07 11.42 16.99"}, {"state": "PEt₃", "formula": "PC₆H₁₅", "other_starts_relaxed_by_dft_lie_higher_by_eV": [0.1], "bader_charges_e": {"P1": 1.51}}, {"state": "the surface without its Zn atom and 2 Cl", "formula": "Zn₂₃Cl₄₆", "other_starts_relaxed_by_dft_lie_higher_by_eV": [0.04, 0.05, 0.1, 0.15, 0.31], "bonded_neighbours_Å": {"Cl47": "Zn15 2.44, Zn20 2.44, Zn19 2.46", "Cl44": "Zn15 2.26, Zn16 2.30", "Zn15": "Cl40 2.25, Cl41 2.26, Cl44 2.26, Cl47 2.44", "Zn19": "Cl57 2.24, Cl51 2.25, Cl55 2.25, Cl47 2.46", "Zn16": "Cl39 2.25, Cl60 2.26, Cl44 2.30, Cl59 2.32", "Zn11": "Cl38 2.26, Cl45 2.29, Cl58 2.29, Cl35 2.30", "Cl60": "Zn16 2.26, Zn9 2.28", "Zn9": "Cl33 2.26, Cl60 2.28, Cl42 2.30, Cl56 2.31"}, "gap_eV": {"r²SCAN+rVV10": 3.77, "HSE06-D3(BJ)": 4.7}, "dipole_e_Å": 0.41, "positions_Å": "Zn9 18.07 11.44 13.93; Zn11 4.97 19.63 13.51; Zn15 12.40 14.30 13.36; Zn16 15.79 14.43 14.36; Zn19 8.75 14.84 13.84; Cl44 13.97 13.02 14.37; Cl47 10.38 13.01 13.81; Cl60 17.35 13.09 15.32"}, {"state": "ZnCl₂(PEt₃)₂", "formula": "ZnP₂C₁₂H₃₀Cl₂", "other_starts_relaxed_by_dft_lie_higher_by_eV": [0.06], "bonded_neighbours_Å": {"Zn1": "Cl3 2.24, Cl2 2.25, P4 2.35, P26 2.35"}, "bader_charges_e": {"Zn1": 0.92, "Cl2": -0.71, "Cl3": -0.71, "P4": 1.67, "P26": 1.67}, "homo_lumo_gap_eV": {"r²SCAN+rVV10": 5.05, "HSE06-D3(BJ)": 5.45}, "positions_Å": "Zn1 10.49 8.21 10.44; Cl2 11.23 6.10 10.21; Cl3 8.76 9.00 9.25; P4 9.68 8.10 12.64; C5 8.13 7.14 12.54; C6 7.42 6.86 13.86; C7 10.76 7.15 13.78; C8 12.17 7.72 13.84; C9 9.25 9.63 13.55; C10 8.15 10.42 12.85; H11 7.49 7.68 11.84; H12 8.41 6.21 12.03; H13 7.15 7.78 14.37; H14 6.50 6.30 13.68; H15 8.04 6.26 14.53; H16 10.30 7.11 14.77; H17 10.79 6.13 13.38; H18 12.79 7.14 14.53; H19 12.18 8.76 14.19; H20 12.64 7.69 12.86; H21 8.97 9.38 14.58; H22 10.17 10.22 13.61; H23 7.19 9.90 12.91; H24 8.03 11.40 13.32; H25 8.37 10.57 11.79; P26 12.28 9.53 9.71; C27 13.72 9.76 10.82; C28 14.85 10.65 10.30; C29 12.98 8.77 8.20; C30 11.92 8.47 7.14; C31 11.76 11.21 9.22; C32 11.26 12.02 10.41; H33 13.33 10.14 11.77; H34 14.09 8.75 11.04; H35 14.50 11.66 10.11; H36 15.66 10.71 11.04; H37 15.27 10.26 9.38; H38 13.77 9.42 7.80; H39 13.46 7.84 8.53; H40 12.38 7.99 6.28; H41 11.42 9.38 6.80; H42 11.16 7.80 7.54; H43 12.57 11.72 8.69; H44 10.94 11.06 8.51; H45 12.06 12.21 11.13; H46 10.88 12.99 10.08; H47 10.45 11.50 10.92"}, {"state": "ZnCl₂", "formula": "ZnCl₂", "bonded_neighbours_Å": {"Zn1": "Cl3 2.05, Cl2 2.05"}, "bader_charges_e": {"Zn1": 1.09, "Cl3": -0.55}}, {"state": "the surface without its Zn atom and 2 Cl, with its other metal atoms free to change sites", "formula": "Zn₂₃Cl₄₆", "other_starts_relaxed_by_dft_lie_higher_by_eV": [0.44, 0.49], "bonded_neighbours_Å": {"Zn15": "Cl60 2.26, Cl59 2.27, Cl39 2.27, Cl40 2.28", "Cl60": "Zn20 2.25, Zn15 2.26", "Cl59": "Zn15 2.27, Zn19 2.27", "Zn20": "Cl60 2.25, Cl47 2.27, Cl49 2.27, Cl46 2.28", "Zn11": "Cl43 2.25, Cl45 2.27, Cl52 2.28, Cl56 2.31", "Cl45": "Zn10 2.27, Zn11 2.27", "Zn14": "Cl48 2.27, Cl38 2.28, Cl61 2.30, Cl58 2.31", "Zn10": "Cl51 2.25, Cl32 2.26, Cl45 2.27, Cl33 2.27"}, "gap_eV": {"r²SCAN+rVV10": 3.81, "HSE06-D3(BJ)": 4.74}, "dipole_e_Å": 0.57}]}, "run_times": ["r²SCAN+rVV10 relaxation in our DFT code, with the learned potential PET-MAD choosing the steps, 18 runs (69 to 116 atoms): 26 to 336 s each on 16 vCPUs (AMD EPYC, Intel Xeon).", "r²SCAN+rVV10 single point in our DFT code, with a search for lower electronic states, 18 runs (69 to 116 atoms): 45 to 334 s each on 16 vCPUs (AMD EPYC, AMD EPYC 9755, Intel Xeon, Intel Xeon 6975P-C).", "search for low forms with the learned potential PET-MAD and D3(BJ), 7 runs (69 to 116 atoms): 758 to 3,771 s each on 16 vCPUs (AMD EPYC, Intel Xeon).", "search for low forms with the learned potential PET-MAD and D3(BJ) (72 atoms): 1,075 s on 32 vCPUs (AMD EPYC).", "rev-vdW-DF2 single point in our DFT code, with a search for lower electronic states, 5 runs (69 to 116 atoms): 39 to 175 s each on 16 vCPUs (AMD EPYC, AMD EPYC 9755, Intel Xeon).", "RPBE single point in our DFT code, with a search for lower electronic states, 5 runs (69 to 116 atoms): 20 to 75 s each on 16 vCPUs (AMD EPYC, AMD EPYC 9755, Intel Xeon).", "HSE06-D3(BJ) single point in our DFT code, with a search for lower electronic states, 3 runs (72 to 116 atoms): 16 to 17 s each on one H100.", "ωB97M-V single point in our DFT code, with a search for lower electronic states, 2 runs (69 to 72 atoms): 34 to 36 s each on one H200.", "ωB97M-V single point in our DFT code, with a search for lower electronic states, 2 runs (94 to 116 atoms): 41 to 43 s each on one H100.", "search for a molecule's low forms with the learned potential OrbMol-v2, 3 runs (3 to 47 atoms): 17 to 274 s each on 8 vCPUs (AMD EPYC, Intel Xeon).", "r²SCAN+rVV10 relaxation of a molecule in our DFT code, with the learned potential OrbMol-v2 choosing the steps, 5 runs (3 to 47 atoms): 16 to 152 s each on 16 vCPUs (AMD EPYC, Intel Xeon).", "r²SCAN+rVV10 single point of a molecule in our DFT code, with a search for lower electronic states, 3 runs (3 to 22 atoms): 41 to 63 s each on 8 vCPUs (AMD EPYC).", "rev-vdW-DF2 single point of a molecule in our DFT code, with a search for lower electronic states, 2 runs (3 to 22 atoms): 23 to 40 s each on 8 vCPUs (AMD EPYC).", "RPBE single point of a molecule in our DFT code, with a search for lower electronic states, 2 runs (3 to 22 atoms): 10 to 18 s each on 8 vCPUs (AMD EPYC).", "HSE06-D3(BJ) single point of a molecule in our DFT code, with a search for lower electronic states (22 atoms): 15 s on one H200.", "ωB97M-V single point of a molecule in our DFT code, with a search for lower electronic states (22 atoms): 21 s on one H200.", "HSE06-D3(BJ) single point in our DFT code, with a search for lower electronic states (69 atoms): 200 s on 16 vCPUs (AMD EPYC).", "ωB97M-V single point in our DFT code, with a search for lower electronic states (69 atoms): 724 s on 16 vCPUs (AMD EPYC).", "r²SCAN+rVV10 single point of a molecule in our DFT code, with a search for lower electronic states, 2 runs (47 atoms): 65 to 185 s each on 16 vCPUs (AMD EPYC, Intel Xeon).", "rev-vdW-DF2 single point of a molecule in our DFT code, with a search for lower electronic states (47 atoms): 146 s on 16 vCPUs (Intel Xeon).", "RPBE single point of a molecule in our DFT code, with a search for lower electronic states (47 atoms): 43 s on 16 vCPUs (Intel Xeon).", "HSE06-D3(BJ) single point of a molecule in our DFT code, with a search for lower electronic states (47 atoms): 302 s on 16 vCPUs (Intel Xeon).", "a run of our DFT code that needed more memory (47 atoms): 148 s on 16 vCPUs (Intel Xeon).", "ωB97M-V single point of a molecule in our DFT code, with a search for lower electronic states (47 atoms): 548 s on 32 vCPUs (AMD EPYC 9755).", "HSE06-D3(BJ) single point of a molecule in our DFT code, with a search for lower electronic states (3 atoms): 24 s on 8 vCPUs (AMD EPYC).", "ωB97M-V single point of a molecule in our DFT code, with a search for lower electronic states (3 atoms): 72 s on 8 vCPUs (AMD EPYC).", "HSE06-D3(BJ) single point in our DFT code, with a search for lower electronic states (69 atoms): 14 s on one H200.", "r²SCAN+rVV10 single point of the bulk crystal in our DFT code, with a search for lower electronic states (12 atoms): 8 s on 16 vCPUs (AMD EPYC).", "rev-vdW-DF2 single point of the bulk crystal in our DFT code, with a search for lower electronic states (12 atoms): 7 s on 16 vCPUs (AMD EPYC).", "RPBE single point of the bulk crystal in our DFT code, with a search for lower electronic states (12 atoms): 6 s on 16 vCPUs (AMD EPYC).", "HSE06-D3(BJ) single point of the bulk crystal in our DFT code, with a search for lower electronic states (12 atoms): 15 s on one H200.", "ωB97M-V single point of the bulk crystal in our DFT code, with a search for lower electronic states (12 atoms): 20 s on one H200."]}